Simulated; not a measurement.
{"material": "amorphous Zr₉₀Hf₁₀ oxide", "nominal_atomic_percent": {"Hf": 3.33, "O": 66.67, "Zr": 30.0}, "how_its_cells_were_made": "The learned potential PET-MAD-S 1.6 cooled 6 melts of about 100 atoms (starting temperature 3600 to 4200 K) at 78 to 280 K/ps, with its pressure corrected to DFT's, to 45% of their starting temperature, and then to 300 K in a few ps. VASP, in r²SCAN+rVV10 without spin, then relaxed each glass's atoms and volume at 0 K. Springs kept the hot anions from pairing. So fast a quench leaves more disorder than a real glass has, and the composition may really crystallise or unmix.", "cells": 6, "density": {"method": "The volume that VASP's r²SCAN+rVV10 gave after the learned potential's quench.", "known_error": "It was 4% from the measured density (root mean square) in 45 oxide glasses and dense films.", "g_per_cm3": 5.98}, "thermal_conductivity": {"method": "Calculated by the harmonic theory of Allen and Feldman, in r²SCAN+rVV10 without spin, by our plane-wave PAW DFT code. That relaxed each cell's atoms again at its volume, to 0.003 eV/Å, and found its force constants by perturbation theory, at 500 eV and Γ. They were interpolated to 4×4×4 wavevectors, with the long-ranged forces of the Born charges. A mode's diffusivity sums its couplings to the others by the heat flux, and we gave that sum's delta function a Gaussian's standard deviation of 1.1 to 1.2 meV, which is four spacings of the lower half of the modes. The modes have Bose–Einstein statistics, and the structure is frozen at every temperature. Anharmonicity, the long free paths of sound waves, any electrons' heat and a film's interfaces are left out.", "known_error": "It usually reads low, and it failed its check on films. For about 55 bulk oxide glasses at room temperature, it gave a median 0.8 of the measured value, and 0.65 to 1.1 for eight in ten. About a quarter of those were measured as diffusivities, which we multiplied by our own heat capacities. For 19 oxide and nitride films the median was 0.8 too, but that range was 0.5 to 1.6, and it predicted the changes between one laboratory's films no better than assuming none. In–Zn and In–Ga–Zn oxides read 0.45 to 0.75, and no oxide of Hf or Zr could be checked. Other temperatures are nearly unchecked, and the cold values can be much lower still, as Si₃N₄'s was at 100 K.", "numerical_tests": "In tests on three to fourteen oxide cells each, other k-points, a higher cutoff or HSE06 moved the value at 300 K by under 2%. Twice the atoms moved Al₂O₃'s by 2%, and SiO₂'s by −1 ± 8%. VASP's force constants, with our own sum, agreed within 3% in two cells.", "cautions": ["Some of these results are doubtful; see the notes after them."], "at_300_k_w_per_m_k": 1.04, "its_standard_error_over_the_cells": 0.02, "by_cell_at_300_k_w_per_m_k": {"1": 1.09, "2": 1.01, "3": 1.09, "4": 1.09, "5": 0.991, "6": 0.984}, "thermal_diffusivity_at_300_k_mm2_per_s": 0.406, "by_temperature_w_per_m_k": {"100 K": 0.486, "150 K": 0.704, "200 K": 0.86, "250 K": 0.969, "300 K": 1.04, "400 K": 1.14, "500 K": 1.19, "600 K": 1.22}, "notes_on_the_results": {"cautions": ["In cell 1, the Bragg reflections are near or over our limit for a glass, so there may be some crystalline order."]}}, "minimum_thermal_conductivity": {"method": "Cahill and Pohl's formula, for comparison, with the speeds of sound from Voigt's averages of VASP's r²SCAN+rVV10 elastic constants. For those a learned potential proposed how the ions follow a strain.", "known_error": "For about 75 oxides and nitrides, the value at 300 K was a median 1.0 times the measured one, and 0.7 to 1.6 for eight in ten. Such cells' Young's moduli average about a fifth under the measured ones, so the speeds are probably a tenth low.", "longitudinal_and_transverse_speeds_km_per_s": [5.94, 3.06], "at_300_k_w_per_m_k": 1.1, "at_high_temperature_w_per_m_k": 1.3}, "thermodynamics": {"method": "Our harmonic sums over the same r²SCAN+rVV10 modes of our DFT code, at constant volume.", "known_error": "They weren't checked against measurements. They leave out anharmonicity, expansion, the glass transition and the configurational entropy.", "heat_capacity_j_per_g_k": {"100 K": 0.164, "150 K": 0.26, "200 K": 0.335, "250 K": 0.39, "300 K": 0.43, "400 K": 0.48, "500 K": 0.508, "600 K": 0.524}, "vibrational_entropy_at_300_k_j_per_k_and_mole_of_atoms": 18.7, "zero_point_energy_mev_per_atom": 68.3}, "vibrations": {"method": "Our sums over the same harmonic r²SCAN+rVV10 modes and Allen–Feldman diffusivities of our DFT code, with the cells pooled. A participation ratio is 1 where all atoms share a mode's energy equally.", "known_error": "They weren't checked against measurements. In four cells of various glasses, VASP's wavenumbers agreed within about 5 cm⁻¹ (root mean square). So small a cell describes the lowest band poorly, and overstates a localised mode's participation ratio.", "columns": ["per cent of the modes", "their mean diffusivity in mm²/s", "per cent of the conductivity at 300 K", "their mean participation ratio at Γ", "per cent of the infrared intensity at Γ, by the Born charges of every cell"], "by_wavenumber_per_cm": {"0 to 50": [1.1, 1.188, 4.1, 0.23, 0.1], "50 to 100": [5.3, 0.626, 10.6, 0.25, 0.9], "100 to 150": [8.5, 0.499, 13.4, 0.29, 1.8], "150 to 200": [8.9, 0.476, 13.0, 0.36, 3.7], "200 to 250": [9.0, 0.428, 11.3, 0.41, 7.5], "250 to 300": [9.2, 0.39, 10.2, 0.45, 13.6], "300 to 350": [8.4, 0.345, 7.7, 0.46, 15.4], "350 to 400": [8.0, 0.34, 6.8, 0.42, 15.7], "400 to 450": [7.8, 0.348, 6.4, 0.41, 13.3], "450 to 500": [7.6, 0.321, 5.3, 0.38, 10.1], "500 to 550": [7.1, 0.288, 4.1, 0.35, 7.3], "550 to 600": [5.6, 0.274, 2.8, 0.31, 4.6], "600 to 650": [3.0, 0.236, 1.1, 0.28, 1.9], "650 to 700": [3.8, 0.266, 1.5, 0.31, 1.6], "700 to 750": [3.5, 0.282, 1.3, 0.24, 1.4], "750 to 800": [2.3, 0.184, 0.5, 0.13, 0.9], "800 to 850": [0.8, 0.082, 0.1, 0.07, 0.4]}}, "dielectric_response": {"method": "Perturbation theory in r²SCAN+rVV10 by our DFT code, on a shifted 2×2×2 mesh, with the ions' part from the harmonic modes at Γ. One soft mode can dominate that part in a cell, so these are medians over every cell.", "known_error": "These weren't themselves checked against measurements. In 356 oxide cells both constants were a median 2% above those of a method in VASP, whose static constant erred by about 25% against measured oxides. That one was 1.6 to 1.8 times too high for five of nine films with much La or Zr, and only 0.4 to 0.6 of the four highest measured constants, those of Nb₂O₅, SrTa₂O₆, LaLuO₃ and a bismuth borate.", "electronic_dielectric_constant": 4.76, "static_dielectric_constant": 23.7, "mean_born_charges_e": {"Hf": 5.13, "O": -2.6, "Zr": 5.21}}, "notes_on_the_results": {"remarks": ["2 of the 6 melts showed Bragg peaks at first, and ended amorphous only when cooled again, faster."]}, "run_times": ["r²SCAN+rVV10 relaxation, perturbation theory with a field and Allen–Feldman sums in our DFT code, 6 runs (99 to 102 atoms): 503 to 690 s each on 16 vCPUs (AMD EPYC)."]}